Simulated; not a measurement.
{"fragment": "Rh(CH2CHCHCH2)Cp", "formula": "RhC9H11", "abbreviations": {"Cp": "cyclopentadienyl, C5H5"}, "face": "Rh(111)", "about": "Part of a network of reactions for the thermal atomic layer deposition of Rh on itself. The slab was cut from the crystal at rev-vdW-DF2's lattice (a = 3.811 Å), and is 6.6 Å thick, with its lowest 50% of atoms held. In rev-vdW-DF2's tests of this slab with Cl, CO and an adatom, a finer k-mesh than the energies' moved an energy of adsorption by up to 0.01 eV (0.6%), a wider cell (where the site was the same) by 0.04 eV (2.1%), and more held layers by 0.06 eV (3.0%), where the percentages are of those energies' mean size. The clean slab has no moment in rev-vdW-DF2, but r²SCAN+rVV10 has a magnetic state that is 3 meV an atom lower, which isn't used.", "method": "Plane-wave PAW DFT. rev-vdW-DF2 made the structures and vibrations, from starts that learned potentials proposed, and r²SCAN+rVV10, optB88-vdW and RPBE are single points on those structures. optB88-vdW is close kin to rev-vdW-DF2, so their agreement shows little, and RPBE has no dispersion, so it binds large fragments too weakly. A star marks what is adsorbed. Each fragment is alone in its cell on a clean face, where a film that grows is crowded and rough. Energies are electronic, with no zero-point energy unless they say so. The slab is Rh100, with its lowest 50 atoms held, in a cell of 1.57 nm² by 25 Å, with a dipole correction. Its k-mesh is 2×2 shifted for structures and 3×3 for energies, which are extrapolated from a Gaussian smearing of 0.2 eV. Each energy had a search for lower electronic states. rev-vdW-DF2's also tested for a magnet, and the other methods have spin only where it found one. Free molecules and solids were relaxed in rev-vdW-DF2 too, in cells and meshes of their own, and each method has one cutoff for them and the slab. Atoms count as bonded within 1.22 times the sum of their covalent radii plus 0.1 Å, and hollows of different stacking aren't told apart. Wavenumbers are with the slab held still, so by the reduced mass the stretch of a bond to one of its atoms is too low, by up to about half where that atom is much the lighter.", "search": "The learned potential PET-MAD relaxed 112 starts, which were made by bringing the free molecule down onto the face, and as that could put its centre on the slab, 24 more that were docked. It then tried 96 changes to the lowest. Another learned potential relaxed 144 more starts. DFT relaxed 5 of the proposed structures. Its state came from none of those searches' starts, but from a second search or a saddle's descent.", "known_errors": ["Against 9 binding energies of H, O and small molecules on Ru, Rh and Ir, derived from measurements, the mean absolute error was 0.33 eV (29% of the mean size) in rev-vdW-DF2, 0.49 (43%) in r²SCAN+rVV10, 0.33 (29%) in optB88-vdW and 0.29 (25%) in RPBE. In rev-vdW-DF2, all of them were too strong. RPBE's error is mostly that of NH₃ and two alkanes, which it binds too weakly or not at all. In rev-vdW-DF2, 7 differences between them of over 0.2 eV (0.61 on average) were 25% off, and 100% had the right sign. So rev-vdW-DF2 missed our pass mark (0.2 eV and 25%, with differences under 50% off and 85% right in sign). Trends between faces are barely tested. No measured case had a halogen, a precursor or a large ligand, or was on Mo or a compound.", "In all 26 whole reactions that were checked against tabulated enthalpies (of metal halides, carbonyls and RuO₄), all four methods put the way from the gaseous precursor to the film too far uphill, by a mean 1.6 to 1.9 eV a molecule (47% to 57% of the mean size). Their spread doesn't show this error, and how it's shared among the steps is unknown.", "A random 75 early fragments were searched again, about three times as hard and from another seed. In rev-vdW-DF2 that found a state over 0.1 eV lower (3% of a mean formation energy) in 6 of them, by at most 0.8 eV. The larger ones among them had had about 50 to 65 starts on PET-MAD, where later ones have 112."], "first_starts_that_became_something_else_on_PET-MAD": {"Rh(CH2CHCCH2)(Cp)* + H*": 6, "RhH(cyclo[CCHCHCHCH])(CH2CHCHCH2)*": 1}, "adsorption_energy_eV": {"reaction": "Rh(CH2CHCHCH2)Cp(g) → Rh(CH2CHCHCH2)(Cp)*", "rev-vdW-DF2": -2.83, "r²SCAN+rVV10": -3.29, "optB88-vdW": -2.8, "RPBE": -0.57, "range": "2.72 eV, 115% of their mean size (0.49 eV without RPBE)", "signs": "agree"}, "formation_energy_eV": {"reaction": "Rh(solid) + 9 CH4(g) → Rh(CH2CHCHCH2)(Cp)* + 12.5 H2(g)", "rev-vdW-DF2": 8.06, "r²SCAN+rVV10": 8.83, "optB88-vdW": 8.1, "RPBE": 11.21, "range": "3.15 eV, 35% of their mean size (0.77 eV without RPBE)", "signs": "agree"}, "desorption": {"about": "Whole, by detailed balance with an ideal gas, assuming that every collision sticks with no barrier, on 15 sites a nm². It may react sooner. The adsorbate's atoms vibrate harmonically on a rigid slab, with imaginary modes and those under 50 cm⁻¹ raised to that, which understates the entropy of what is loosely bound.", "°C": [200, 300, 400], "rev-vdW-DF2_zero_point_change_on_adsorbing_eV": -0.08, "free_energy_of_adsorption_at_10_Pa_eV": {"rev-vdW-DF2": [-1.53, -1.25, -0.98], "r²SCAN+rVV10": [-1.98, -1.71, -1.43], "optB88-vdW": [-1.49, -1.22, -0.94], "RPBE": [0.74, 1.01, 1.29]}, "log10_rate_constant_per_s": {"rev-vdW-DF2": [-12.5, -7.3, -3.7], "r²SCAN+rVV10": [-17.4, -11.3, -7.1], "optB88-vdW": [-12.2, -7.0, -3.4], "RPBE": [11.6, 12.6, 13.3], "range": [29.0, 23.9, 20.4], "range_without_RPBE": [5.2, 4.3, 3.7]}}, "in_rev-vdW-DF2": {"bonded": "Rh to 3 Rh; C to 1 Rh (×5)", "bonds_to_the_slab_Å": {"Rh1–Rh(s)": [2.57, 2.67, 2.7], "C12–Rh(s)": [2.12], "C14–Rh(s)": [2.15], "C16–Rh(s)": [2.19], "C18–Rh(s)": [2.2], "C20–Rh(s)": [2.18]}, "own_bonds_Å": {"Rh1–C2": 2.22, "Rh1–C5": 2.15, "C2–C5": 1.41, "Rh1–C7": 2.14, "C5–C7": 1.44, "Rh1–C9": 2.18, "C7–C9": 1.42, "Rh1–C12": 2.51, "Rh1–H13": 1.93, "C12–H13": 1.14, "C12–C14": 1.49, "C14–C16": 1.44, "C16–C18": 1.48, "C12–C20": 1.49, "C18–C20": 1.43}, "bader_charge_e": 0.07, "bader_charges_e": {"Rh1": 0.29, "C2": -0.1, "C5": -0.05, "C7": -0.07, "C9": -0.09, "C12": -0.13, "C14": -0.08, "C16": -0.09, "C18": -0.09, "C20": -0.08}, "work_function_eV": {"clean": 5.42, "with_it": 4.38}, "d_band_centre_of_the_bonded_atoms_when_clean_eV": -1.77, "largest_move_of_a_slab_atom_Å": 0.19, "wavenumbers_cm-1": "44 49 71 83 100 124 133 149 178 269 295 319 341 362 375 416 448 563 575 603 710 727 746 749 778 786 836 868 875 884 888 904 909 925 944 962 1000 1033 1036 1041 1085 1156 1172 1212 1229 1290 1326 1345 1364 1415 1464 1474 2480 3012 3027 3029 3040 3072 3081 3087 3096 3110 3112", "poses_and_their_eV_above_it_on_the_structures_mesh": [["Rh to 3 Rh; C to 1 Rh (×5)", 0.0], ["Rh to 4 Rh; C to 1 Rh (×3); C to 2 Rh; H to 1 Rh", 0.18], ["Rh to 3 Rh; C to 1 Rh (×4)", 0.18]], "structure_Å": "Rh1 0.00 0.00 2.14; C2 0.69 1.31 3.79; H3 1.55 1.97 3.62; H4 0.78 0.63 4.65; C5 -0.57 1.72 3.30; H6 -0.68 2.68 2.79; C7 -1.66 0.79 3.24; H8 -2.57 1.08 2.72; C9 -1.46 -0.55 3.66; H10 -2.22 -1.29 3.40; H11 -0.86 -0.79 4.55; C12 2.04 -1.46 2.14; H13 1.33 -1.13 2.96; C14 2.25 -2.93 2.15; H15 1.49 -3.62 2.54; C16 3.66 -3.20 2.17; H17 4.11 -4.12 2.55; C18 4.38 -1.91 2.20; H19 5.39 -1.81 2.60; C20 3.40 -0.86 2.20; H21 3.57 0.14 2.60; Rh(s) 1.48 -1.04 0.14; Rh(s) 0.16 1.36 -0.03; Rh(s) -1.22 -1.08 0.03; Rh(s) 2.86 -3.43 0.14; Rh(s) 4.23 -1.04 0.19"}, "doubts": ["Some of these results are doubtful; see the notes after them."], "notes_on_the_results": {"doubts": ["It has a ring that lies on the slab, and holds its Rh by only one carbon, so it's well on the way to splitting.", "In DFT 2 of its 5 starts didn't stay whole, and the lowest of those became Rh(CH2CHCHCH2)* + (Cp)*, so this minimum may be a high and short-lived one, whose energy is no guide to how strongly the face binds it."]}, "run_times": ["a search for a fragment's poses with the learned potential PET-MAD (121 atoms): 1,165 s on 16 vCPUs (AMD EPYC).", "relaxations with a learned potential, and not DFT (121 atoms): 26 s on one shared H100.", "rev-vdW-DF2 relaxation of a slab, 6 runs (100 to 121 atoms): 59 to 2,836 s each on 16 vCPUs (AMD EPYC, Intel Xeon).", "rev-vdW-DF2 single point on a slab, with a search for lower electronic states, 3 runs (100 to 121 atoms): 37 to 981 s each on 16 vCPUs (AMD EPYC).", "r²SCAN+rVV10 single point on a slab, with a search for lower electronic states, 2 runs (100 to 121 atoms): 352 to 403 s each on 16 vCPUs (AMD EPYC).", "optB88-vdW single point on a slab, with a search for lower electronic states, 2 runs (100 to 121 atoms): 75 to 130 s each on 16 vCPUs (AMD EPYC).", "RPBE single point on a slab, with a search for lower electronic states, 2 runs (100 to 121 atoms): 57 to 97 s each on 16 vCPUs (AMD EPYC).", "rev-vdW-DF2 force constants of an adsorbate by finite differences in the DFT code, 4 runs (121 atoms): 1,073 to 1,992 s each on 16 vCPUs (AMD EPYC)."]}